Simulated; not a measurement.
{"guest": "S", "face": "MnP-type RhSi(011)", "about": "S in place of Rh, from the face inwards. That bears on whether it gathers at the face of a growing film of RhSi, or is buried in it. The face was cut from the crystal with a = 5.57, b = 3.11, c = 6.39 Å, with Si outermost.", "method": "Plane-wave PAW DFT in VASP 6.6.1, with its usual datasets at 450 eV. rev-vdW-DF2 made the structures, from the proposals of the learned potential PET-MAD. RPBE, BEEF-vdW and r²SCAN+rVV10 are single points on those, with all lengths scaled to each one's own lattice. The face is an ideal one, in a small cell with no other defect, and energies are electronic unless they say otherwise. The slab is Rh32Si32, 9.8 Å thick with its lowest 20 atoms held, in a cell of 0.79 nm² by 23.6 Å. Its k-mesh is 3×3 for structures and 4×4 shifted for energies, which are extrapolated from a Gaussian smearing of 0.2 eV, and have a dipole correction. The slab's runs have no spin, and each state was tested for a magnet from one start in rev-vdW-DF2. Against rev-vdW-DF2's, lengths are +0.8% in RPBE, +0.5% in BEEF-vdW, -0.5% in r²SCAN+rVV10. The guest is counted from H2S less H2, in the gas, and the atom that it replaces from solid Rh, which needn't be in equilibrium with this compound.", "search": "One Rh atom was replaced in each of 3 of its planes. At each site, PET-MAD relaxed 32 starts up to 1.5 Å off the site, and DFT the lowest one or two that stayed within 2.4 Å of it and left the other atoms on theirs. Any structure in which whole planes of the film had slid was set aside, even if lower, since these values are for the unfaulted film. The guest may be lower between the atoms, on top of the face, or where a neighbour has filled the site, none of which is sought here, and nor is any barrier.", "known_errors": ["Our check against measurements, mostly quoted ones, had only lone atoms in pure metals, with no halogen and only two on a lattice site. It added the interstitials' zero-point energies. For the deepest H's energy against the enthalpy of solution in the bulk, in 14 cases (H), rev-vdW-DF2 was off by a mean 0.11 eV (24% of their mean size), and by 21% in the changes between them, which met our mark. The first figure is 42% in RPBE, 52% in BEEF-vdW and 23% in r²SCAN+rVV10. For the face's state against the deepest, beside the enthalpy of segregation, in 15 cases (C, S, Si and H), rev-vdW-DF2 was off by a mean 0.29 eV (23% of their mean size), and by 56% in the changes between them, which missed our mark. The first figure is 25% in RPBE, 25% in BEEF-vdW and 30% in r²SCAN+rVV10. Those on a lattice site were off by 0.70 eV (50%) and 0.75 eV (79%), against measurements that we had marked beforehand as weak.", "In random samples, the differences between a case's states and tops moved by a mean 0.01 eV (1% of their mean size) and at most 0.10 eV, in 174 cases, with two more k-points each way in rev-vdW-DF2. Lone atoms' formation energies then moved by a mean 0.01 eV (1% of their mean size) and at most 0.14 eV, in 171 cases. The Bader charges' grid wasn't tested.", "Our DFT code, a second code with its own datasets, differed on the energies between states and tops by a mean 0.02 eV (1% of their mean size) and at most 0.14 eV, in 122 cases, and in r²SCAN+rVV10 by a mean 0.02 eV (1% of their mean size) and at most 0.15 eV, in 122 cases. It didn't repeat the formation energies.", "On lattice sites, a larger slab moved those differences in rev-vdW-DF2 by a mean 0.11 eV (13% of their mean size) and at most 0.53 eV, in 18 cases, and the formation energies by a mean 0.09 eV (5% of their mean size) and at most 0.59 eV, in 20 cases.", "Between the atoms, a larger slab moved those differences in rev-vdW-DF2 by a mean 0.08 eV (4% of their mean size) and at most 0.37 eV, in 9 cases, and the formation energies by a mean 0.05 eV (4% of their mean size) and at most 0.20 eV, in 9 cases.", "With three times the starts, on the same potential, 1 of 119 states and 1 of 15 tops were new or over 0.05 eV lower."], "sites": [{"site_under_the_outermost_atoms_Å": 0.5, "the_guest_lies": "beside or over the vacancy, rather than in it", "formation_energy_eV": {"rev-vdW-DF2": 0.8, "RPBE": 1.45, "BEEF-vdW": 1.17, "r²SCAN+rVV10": 1.12, "range": "0.65 eV, 57% of their mean size", "signs": "agree"}, "energy_over_that_at_3.3_Å_eV": {"rev-vdW-DF2": -1.78, "RPBE": -1.74, "BEEF-vdW": -1.73, "r²SCAN+rVV10": -1.94, "range": "0.21 eV, 12% of their mean size", "signs": "agree"}, "in_rev-vdW-DF2": {"move_off_the_site_Å": 1.51, "height_over_the_clean_face's_outermost_atoms_Å": 0.76, "nearest_neighbours_Å": {"Si": [2.29, 2.34], "Rh": [2.44]}, "bader_charge_e": -0.94, "largest_move_of_a_film_atom_Å": 0.99, "it_and_its_neighbours_Å": "S 0.00 0.00 0.76; Si 0.23 -2.14 0.00; Si -2.12 -0.36 -0.17; Rh 1.34 1.56 -0.54"}}, {"site_under_the_outermost_atoms_Å": 0.8, "the_guest_lies": "beside or over the vacancy, rather than in it", "formation_energy_eV": {"rev-vdW-DF2": 1.14, "RPBE": 1.79, "BEEF-vdW": 1.48, "r²SCAN+rVV10": 1.47, "range": "0.65 eV, 44% of their mean size", "signs": "agree"}, "energy_over_that_at_3.3_Å_eV": {"rev-vdW-DF2": -1.45, "RPBE": -1.4, "BEEF-vdW": -1.42, "r²SCAN+rVV10": -1.59, "range": "0.19 eV, 13% of their mean size", "signs": "agree"}, "in_rev-vdW-DF2": {"move_off_the_site_Å": 1.83, "height_over_the_clean_face's_outermost_atoms_Å": 0.82, "nearest_neighbours_Å": {"Si": [2.2], "Rh": [2.39]}, "bader_charge_e": -0.82, "largest_move_of_a_film_atom_Å": 0.19, "it_and_its_neighbours_Å": "S 0.00 0.00 0.82; Si -2.03 -0.42 0.09; Rh 1.30 1.61 -0.37"}}, {"site_under_the_outermost_atoms_Å": 3.3, "the_guest_lies": "in the site", "formation_energy_eV": {"rev-vdW-DF2": 2.58, "RPBE": 3.19, "BEEF-vdW": 2.9, "r²SCAN+rVV10": 3.07, "range": "0.61 eV, 21% of their mean size", "signs": "agree"}, "in_rev-vdW-DF2": {"move_off_the_site_Å": 0.65, "height_over_the_clean_face's_outermost_atoms_Å": -3.37, "nearest_neighbours_Å": {"Si": [2.22, 2.25, 2.5, 2.62], "Rh": [2.39]}, "bader_charge_e": -1.12, "largest_move_of_a_film_atom_Å": 0.38, "it_and_its_neighbours_Å": "S 0.00 0.00 -3.37; Si 0.57 0.35 -5.49; Si 1.87 -0.65 -2.30; Rh 1.57 1.80 -3.39; Si 0.45 -2.29 -4.25; Si -0.66 2.32 -2.35"}}], "doubts": ["Some of these results are doubtful; see the notes after them."], "notes_on_the_results": {"doubts": ["The state at 0.5 Å isn't the lowest that was found. A structure with the guest over 2.4 Å from the site lies 0.09 eV lower, in rev-vdW-DF2 on the structures' mesh, and such structures weren't sought for themselves."]}, "run_times": ["rev-vdW-DF2 single points on a crystal at several volumes in VASP, 2 runs (1 to 8 atoms): 361 to 872 s each on 16 vCPUs (AMD EPYC).", "RPBE single points on a crystal at several volumes in VASP, 2 runs (1 to 8 atoms): 28 to 295 s each on 16 vCPUs (AMD EPYC, Intel Xeon).", "BEEF-vdW single points on a crystal at several volumes in VASP, 2 runs (1 to 8 atoms): 242 to 846 s each on 16 vCPUs (AMD EPYC, Intel Xeon).", "r²SCAN+rVV10 single points on a crystal at several volumes in VASP, 2 runs (1 to 8 atoms): 82 to 819 s each on 16 vCPUs (AMD EPYC).", "a search with the learned potential PET-MAD, 4 runs (64 atoms): 43 to 91 s each on 16 vCPUs (AMD EPYC).", "rev-vdW-DF2 relaxation of a slab in VASP, with the learned potential PET-MAD choosing the steps, 8 runs (64 atoms): 804 to 1,482 s each on 16 vCPUs (AMD EPYC, Intel Xeon).", "rev-vdW-DF2 single point on a slab in VASP, with Bader's charges by critic2, 5 runs (64 atoms): 543 to 929 s each on 16 vCPUs (AMD EPYC, Intel Xeon).", "RPBE, BEEF-vdW and r²SCAN+rVV10 single points on a slab in VASP, 4 runs (64 atoms): 2,163 to 3,779 s each on 16 vCPUs (AMD EPYC, Intel Xeon).", "rev-vdW-DF2 test for spin in VASP, 4 runs (64 atoms): 1,493 to 2,370 s each on 16 vCPUs (AMD EPYC, Intel Xeon).", "rev-vdW-DF2 relaxation of a molecule, and its single points in four functionals, in VASP, 2 runs (2 to 3 atoms): 132 to 206 s each on 16 vCPUs (AMD EPYC)."]}